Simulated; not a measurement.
{"formula": "Ba4SrAu2O8", "space_group": "I4/mmm", "property": "large polarons", "method": {"name": "r²SCAN, by Fröhlich's model and Feynman's solution of it, from the band masses, the Born charges and the vibrations at Γ", "program": "dft", "known_error": "In our tests on six simple semiconductors and halides, the electrons' coupling lay within 20% of the value that follows from measurements in five (listed by Devreese, arXiv:cond-mat/0004497) and was half of it in CuCl (whose measured phonon we took from memory), and holes, edges of d or f bands and compounds of Pb, Bi or Po weren't tested."}, "notes": ["Spin–orbit coupling is left out. Where an edge is made of the levels of Au, other than s levels, it can change that carrier's mass severalfold, and the other values change with the mass.", "Masses are in electron masses, at the polar phonons' energy from each band edge, and α is the Fröhlich coupling. The model leaves out short-range forces, which can trap a carrier whatever its α.", "Here k is in the reciprocal vectors of the cell that is given.", "The remaining notes are on the crystal's structure and ground state.", "In our tests on compounds of Rh, Ir, Pd, Pt or Au with oxygen or a halogen, the gap in r²SCAN was typically 30 to 50% narrower than HSE06's, which may itself be too wide."], "structure": {"cell": {"a": 8.555, "c": 6.987}, "sites": [["Ba", "8h", 0.2773, 0.2773, 0], ["Sr", "2a", 0, 0, 0], ["Au", "4d", 0, 0.5, 0.25], ["O", "16n", 0, 0.2614, 0.231]], "relaxed_in": "r²SCAN", "starting_structure": "a calculated one, made by putting other elements into a structure from the Materials Project or the Crystallography Open Database and relaxing it with the learned potential PET-OMat"}, "values": {"electron_frohlich_coupling": 3.33, "electron_polaron_binding_meV": 118, "electron_polaron_mass_m_e": 1.5, "hole_frohlich_coupling": 5.33, "hole_polaron_binding_meV": 196, "hole_polaron_mass_m_e": null, "mean_longitudinal_polar_phonon_meV": 34}, "ground_state": {"method": "r²SCAN", "program": "dft", "energy_above_hull_meV_per_atom": 37, "magnetic_order": "none"}, "notes_on_the_results": {"notes": ["ε∞ is 4.45 and ε₀ is 22.2, and 1/ε∞ − 1/ε₀, as a mean over directions, is 0.180. The longitudinal polar modes that screen most lie between 10 and 69 meV. One mean stands for them only roughly.", "Electrons, at the zone-boundary point k = (1, 0, 0): the conductivity mass is 0.64, and α uses ⟨√m⟩² = 0.73. Summed over the polar modes, α is 3.33, and with a mean phonon of 34 meV the length √(ħ/2mω) is 12.4 Å. The polaron is bound by 118 meV, and its mass is 1.5. With the band's anisotropy, the coupling is taken to add to the polaron's mass as α = 3.83 would in a round band. By direction and band, the masses run from about 0.46 to 2.7 or more, so one mass stands for them only roughly.", "Holes, at the zone-boundary point k = (1, 0, 0): the conductivity mass is 1.9, and α uses ⟨√m⟩² = 2.0, over 2 bands. Summed over the polar modes, α is 5.33, and with a mean phonon of 34 meV the length √(ħ/2mω) is 7.6 Å. The polaron is bound by 196 meV, and its mass is 10. With the band's anisotropy, the coupling is taken to add to the polaron's mass as α = 5.65 would in a round band. The bands' mixing, which is left out, would make the polaron heavier. The polaron's mass counts as no value, since at so strong a coupling it rises steeply with any error in α, and the carrier may trap itself."]}, "run_times": {"this_property": ["r²SCAN DFPT Γ-point phonons, permittivity and Born charges with their ground state (15 atoms, 4×4×4 k-mesh, further k-points of its own for the field's response): 70 s on 16 vCPUs (Intel Xeon).", "r²SCAN single point with band energies, 4 runs (15 atoms, 32 k-points): from 15 s (bands at 5 k-points) to 28 s (bands at 49 k-points) on 4 vCPUs (Intel Xeon), summing to 76 s.", "Together these used 24 vCPU-minutes."]}}